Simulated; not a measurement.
{"formula": "NiIr5", "space_group": "Amm2", "property": "plasma frequency and Fermi velocity", "method": {"name": "r²SCAN", "program": "The DFT code and BoltzTraP2 26.3.1", "known_error": "In our tests on 28 metals, its plasma frequencies missed the measured ones by 13% in the median and were mostly too high, most of all in the magnets Fe and FeSn, at 1.7 and 2.6 times the measured."}, "notes": ["BoltzTraP2 interpolated the bands from 1512 irreducible k-points. The sums over the Fermi surface are at 300 K, without spin–orbit coupling. The plasma frequency is Drude's, unscreened. All electrons are taken to have one mean free path λ, which isn't calculated. Correlations that make electrons heavier are left out.", "These are the figures of the magnetic order that is given, and can change much with that order.", "The remaining notes are on the crystal's structure and ground state.", "r²SCAN can give a metal moments that are too large, or that the real one lacks, and can choose the wrong order."], "values": {"plasma_frequency_eV": 5.07, "rms_fermi_velocity_1e5_m_per_s": 3.59, "resistivity_times_mean_free_path_1e-16_ohm_m2": 7.76, "lowest_plasma_frequency_eV": 3.83, "highest_plasma_frequency_eV": 6.27, "resistivity_times_mean_free_path_along_best_axis_1e-16_ohm_m2": 5.45, "resistivity_times_mean_free_path_along_worst_axis_1e-16_ohm_m2": 14.8}, "structure": {"cell": {"a": 4.347, "b": 2.718, "c": 13.965}, "sites": [["Ni", "2a", 0, 0, 0], ["Ir", "2a", 0, 0, 0.3356], ["Ir", "2a", 0, 0, 0.6628], ["Ir", "2b", 0.5, 0, 0.1068], ["Ir", "2b", 0.5, 0, 0.4459], ["Ir", "2b", 0.5, 0, 0.7787]], "relaxed_in": "r²SCAN", "starting_structure": "a calculated one from the Alexandria database"}, "ground_state": {"method": "r²SCAN", "program": "dft", "energy_above_hull_meV_per_atom": 83, "magnetic_order": "antiferromagnetic"}, "notes_on_the_results": {"notes": ["The plasma frequency is 6.27 eV along b, 4.81 along a and 3.83 along c, with a root mean square of 5.07. On their own k-mesh, these sums have 1.05 states per eV and atom at the Fermi level.", "The resistivity times λ is 5.45 × 10⁻¹⁶ Ω m² along b, 7.39 along a and 14.8 along c, with a harmonic mean of 7.76.", "The remaining notes are on the crystal's structure and ground state.", "Another structure of this formula, one from Alexandria in space group Pmmn, lies 46 meV per atom below the crystal."]}, "run_times": {"this_property": ["r²SCAN single point with band energies, 11 runs (12 atoms, 540 k-points, spin-polarised): from 40 s (bands at 100 k-points) to 2.2 min (bands at 288 k-points) on 16 vCPUs, summing to 13 min.", "BoltzTraP2, band interpolation and Boltzmann transport, 4 runs (12 atoms, 40 bands): from 9 s (100 irreducible k-points) to 29 s (1,512 irreducible k-points) on 4 vCPUs, summing to 76 s.", "Together these used 3.5 vCPU-hours."]}}